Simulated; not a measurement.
{"material": "amorphous SiO₂/largely crystalline HfO₂ with an oxide layer of 50% Al and 50% Na", "family": "dipole layers between amorphous silica and largely crystalline hafnia", "design": {"dopant": "Na", "codopant": "Al", "share": 50}, "added_cations_1e14_per_cm2": {"Al": 3.63, "Na": 3.63}, "method": "Learned potentials made this structure. NEP89 quenched the two films, and PET-MAD relaxed them, and then, with every mass set to 25 u, melted the middle of the stack at 5000 K, held it at 3200 K for 4.5 ps, cooled it to 1400 K in 9 ps and then to 100 K, and relaxed it. r²SCAN at 500 eV (PAW, Γ point, dipole correction) then relaxed it for up to 12 steps, towards 0.12 eV/Å. Atoms tagged 0 stayed where the potentials put them, and those tagged 2 moved as one body. The undoped stacks' and crystalline oxides' values were calculated beforehand in the DFT code, with the same PAW files. A threshold shift is the vacuum step of a blank, which is the same stack with a layer of HfO₂, less this stack's.", "check_against_measurements": "This method missed its check: for six elements, differences between mean shifts were 0.32 V off, where 0.25 was allowed and predicting no change gives 0.44. That supports a large change's direction, and not its size. The other quantities are unchecked. Measured with Al alone, in other stacks: +40 mV for each 10¹⁴/cm² (Suarez-Segovia et al., IEEE Electron Device Letters), and +0.12 V for 0.56 nm of its oxide (Zheng et al., IEEE Transactions on Electron Devices, 2022). No measured shift was compared for Na.", "limits": "There is no silicon channel, gate metal or fixed charge, and the layer was put at the interface by hand. The potentials have no explicit long-range electrostatics. PET-MAD's energies favour large dipoles more than r²SCAN's do, so it probably exaggerates differences between layers. The slab's free faces can set its gap. The melt's height is fixed by an assumed volume for each oxide, which the added thickness mostly repeats.", "note": "This is one small glass. Its step scatters from glass to glass by 0.6 to 1.2 V, depending on the layer, so only the mean of many is a prediction. A state's shares are as the DFT code divides it among the atoms, and another division would give other shares.", "zero_of_the_shifts": "The blank only adds HfO₂ to HfO₂, which should shift nothing, yet its vacuum step lies 0.26 ± 0.05 V from that of the stack with no layer, for an unknown cause. So the zero of these shifts is unsure by about that much, and those from the blank were mostly more negative than the measured ones.", "threshold_shift_of_all_cells_V": {"mean": -0.811, "standard_error": 0.077, "cells": 125, "mean_from_the_stack_with_no_layer": -0.545}, "r2SCAN": {"vacuum_step_hafnia_less_silica_eV": 1.478, "slab_gap_eV": 2.844, "highest_filled_state_shares": {"O": 0.96, "Si": 0.0, "Hf": 0.04, "Al": 0.0, "Na": 0.0}, "lowest_empty_state_shares": {"O": 0.69, "Si": 0.27, "Hf": 0.0, "Al": 0.0, "Na": 0.03}, "threshold_shift_V": -2.829, "largest_force_left_eV_per_angstrom": 0.098, "dopants": {"Al": {"effective_coordination_number": 4.2, "oxygen_bond_angstrom": 1.802, "share_of_its_oxygens_on_Si": 0.14, "share_of_its_oxygens_on_Hf": 0.86}, "Na": {"effective_coordination_number": 4.0, "oxygen_bond_angstrom": 2.371, "share_of_its_oxygens_on_Si": 0.5, "share_of_its_oxygens_on_Hf": 0.5}}, "Si_O_Si_bridges": 46, "oxygens_on_one_Si": 4, "O_O_bonds": 0}, "structure_from_the_learned_potentials": {"cell_angstrom": [10.5, 10.5, 28.0], "elements": "O O O O Si O O Si O Si O Si O O O O O Si Si O O Si Si Si O Si O O O Si O O O Si Si O O O Si O Si O O Si O Si O O Si O O O O O Si O O O O O O Si O Si Si O O O Si O O Si O O Hf O O O O O Hf O Hf Hf O O O Hf Hf O Hf Hf O O Hf Hf O O O O O O O O O Hf O O Hf Hf O O O O O O O Hf O O O Hf Hf Hf O Hf Hf O O O Hf O O O Hf O O O Hf O Hf O Hf O Al O O O Na Al O O Al O Na O Na Na Al O", "tags": "1110101011001110101010100111111101010000011100000000000110011100111100011122121222121121222221111111221212212122121121211121112222122112211121221111111111111111", "positions_angstrom": [[2.013, 6.627, 12.54], [7.606, 8.352, 9.504], [9.819, 2.574, 12.026], [5.884, 2.443, 5.482], [0.788, 1.879, 11.663], [0.564, 1.267, 5.397], [7.368, 1.729, 12.12], [8.22, 1.629, 8.282], [8.619, 6.005, 9.46], [4.262, 5.054, 10.329], [4.979, 0.571, 7.248], [3.121, 4.092, 7.665], [6.437, 9.621, 11.698], [0.579, 9.434, 9.638], [0.165, 8.225, 11.966], [8.508, 2.124, 5.243], [8.866, 9.782, 11.176], [9.2, 8.319, 5.859], [1.496, 8.223, 9.031], [8.0, 7.351, 5.253], [5.76, 1.153, 9.633], [5.835, 0.018, 8.501], [7.66, 8.707, 11.09], [1.862, 1.843, 8.759], [3.276, 1.653, 5.613], [4.415, 7.756, 9.047], [8.423, 2.24, 9.757], [3.234, 4.906, 9.062], [10.115, 5.707, 11.702], [0.833, 6.811, 11.537], [7.943, 4.329, 11.317], [1.03, 6.893, 9.877], [7.012, 6.582, 7.53], [8.625, 5.826, 11.121], [3.934, 6.487, 6.152], [3.03, 8.397, 9.56], [9.583, 1.3, 7.479], [5.411, 6.386, 5.458], [4.66, 1.943, 6.432], [0.157, 7.94, 5.21], [6.974, 6.236, 5.929], [0.623, 0.289, 11.956], [3.251, 1.823, 9.635], [8.378, 2.717, 11.314], [1.915, 0.639, 7.668], [9.534, 1.0, 5.876], [1.792, 3.168, 7.797], [2.84, 7.321, 5.293], [8.152, 7.243, 8.491], [7.395, 0.229, 8.094], [2.162, 9.77, 5.407], [4.149, 7.168, 7.594], [7.429, 4.682, 5.611], [3.195, 5.057, 6.377], [1.643, 8.293, 5.79], [4.791, 1.427, 11.848], [5.041, 6.502, 9.928], [9.048, 9.944, 5.608], [7.467, 2.858, 7.524], [7.865, 7.179, 11.717], [5.168, 3.638, 10.186], [6.144, 0.638, 12.36], [4.41, 3.12, 7.521], [1.981, 0.748, 6.022], [4.654, 2.079, 10.363], [0.818, 1.97, 9.997], [5.362, 9.057, 8.903], [1.92, 2.399, 12.633], [7.337, 3.072, 5.916], [9.196, 7.953, 7.462], [1.437, 8.235, 7.387], [10.475, 9.577, 11.152], [7.376, 0.567, 18.774], [0.42, 8.626, 19.203], [2.137, 0.546, 22.362], [0.385, 6.944, 22.786], [6.979, 2.704, 15.268], [2.141, 9.793, 20.778], [9.091, 0.876, 16.943], [5.638, 9.8, 20.774], [9.136, 0.547, 22.36], [5.638, 7.273, 20.975], [9.169, 9.919, 18.594], [5.637, 0.55, 22.358], [2.091, 3.414, 17.225], [6.108, 8.821, 16.927], [5.637, 2.023, 20.968], [7.466, 2.091, 17.434], [7.389, 8.387, 21.258], [7.388, 4.504, 22.731], [5.637, 5.799, 22.363], [0.389, 3.132, 21.26], [3.889, 4.504, 22.735], [0.33, 3.356, 19.091], [7.409, 7.35, 17.319], [0.427, 2.021, 17.268], [5.718, 6.136, 16.914], [5.624, 3.622, 17.21], [1.383, 6.112, 16.898], [2.211, 0.881, 17.15], [0.388, 4.502, 22.731], [9.138, 7.268, 20.965], [0.36, 0.56, 18.759], [7.391, 6.947, 22.785], [7.398, 8.564, 19.126], [7.388, 3.136, 21.257], [2.138, 7.265, 20.972], [9.345, 8.229, 17.284], [3.886, 8.385, 21.262], [9.047, 4.631, 18.732], [7.388, 9.754, 22.733], [0.386, 9.752, 22.729], [7.473, 3.246, 19.128], [2.138, 2.015, 20.97], [4.017, 0.714, 18.83], [3.968, 8.723, 19.14], [3.886, 6.945, 22.79], [5.362, 5.028, 18.629], [9.139, 2.018, 20.97], [8.072, 5.992, 15.856], [3.861, 3.53, 19.104], [1.883, 4.818, 18.601], [3.887, 3.136, 21.26], [3.444, 5.742, 13.717], [5.386, 5.212, 14.115], [2.237, 9.944, 18.656], [2.137, 5.796, 22.363], [5.637, 4.551, 20.776], [3.887, 1.695, 22.786], [3.889, 9.754, 22.735], [3.784, 2.168, 17.454], [7.386, 1.697, 22.784], [9.135, 9.796, 20.775], [3.565, 6.01, 18.245], [5.645, 9.891, 18.587], [9.138, 4.545, 20.774], [0.388, 1.694, 22.789], [7.397, 5.847, 18.745], [6.508, 4.794, 15.594], [3.555, 7.133, 15.189], [9.137, 5.798, 22.357], [9.13, 3.455, 17.08], [0.388, 8.382, 21.257], [2.14, 4.544, 20.779], [2.934, 7.005, 16.8], [2.328, 4.412, 14.484], [5.921, 0.392, 13.931], [3.835, 2.155, 15.179], [5.006, 8.858, 14.992], [5.536, 1.632, 15.131], [5.624, 1.042, 16.831], [3.83, 5.049, 11.808], [2.216, 2.67, 14.404], [0.067, 5.966, 18.838], [6.879, 4.468, 8.973], [2.002, 8.455, 17.29], [9.123, 1.698, 14.502], [0.233, 4.873, 15.378], [0.439, 7.467, 17.809], [0.705, 2.23, 15.243]]}, "structure_after_r2SCAN": {"cell_angstrom": [10.5, 10.5, 28.0], "elements": "O O O O Si O O Si O Si O Si O O O O O Si Si O O Si Si Si O Si O O O Si O O O Si Si O O O Si O Si O O Si O Si O O Si O O O O O Si O O O O O O Si O Si Si O O O Si O O Si O O Hf O O O O O Hf O Hf Hf O O O Hf Hf O Hf Hf O O Hf Hf O O O O O O O O O Hf O O Hf Hf O O O O O O O Hf O O O Hf Hf Hf O Hf Hf O O O Hf O O O Hf O O O Hf O Hf O Hf O Al O O O Na Al O O Al O Na O Na Na Al O", "tags": "1110101011001110101010100111111101010000011100000000000110011100111100011122121222121121222221111111221212212122121121211121112222122112211121221111111111111111", "positions_angstrom": [[2.113, 6.764, 12.321], [7.586, 8.353, 9.483], [9.797, 2.578, 11.986], [5.884, 2.443, 5.482], [0.759, 1.887, 11.626], [0.564, 1.267, 5.397], [7.338, 1.729, 12.071], [8.22, 1.629, 8.282], [8.628, 6.013, 9.455], [4.227, 5.043, 10.311], [4.979, 0.571, 7.248], [3.121, 4.092, 7.665], [6.41, 9.634, 11.634], [0.559, 9.468, 9.611], [0.108, 8.221, 11.899], [8.508, 2.124, 5.243], [8.838, 9.808, 11.133], [9.2, 8.319, 5.859], [1.468, 8.25, 9.019], [8.0, 7.351, 5.253], [5.754, 1.178, 9.603], [5.835, 0.018, 8.501], [7.645, 8.717, 11.07], [1.862, 1.843, 8.759], [3.276, 1.653, 5.613], [4.385, 7.762, 9.057], [8.41, 2.266, 9.739], [3.222, 4.933, 9.026], [10.135, 5.712, 11.678], [0.824, 6.836, 11.456], [7.94, 4.344, 11.308], [0.953, 6.911, 9.789], [7.012, 6.582, 7.53], [8.634, 5.836, 11.121], [3.934, 6.487, 6.152], [2.998, 8.411, 9.55], [9.583, 1.3, 7.479], [5.411, 6.386, 5.458], [4.66, 1.943, 6.432], [0.157, 7.94, 5.21], [6.974, 6.236, 5.929], [0.604, 0.298, 11.932], [3.249, 1.842, 9.615], [8.355, 2.726, 11.303], [1.915, 0.639, 7.668], [9.534, 1.0, 5.876], [1.792, 3.168, 7.797], [2.84, 7.321, 5.293], [8.152, 7.243, 8.491], [7.395, 0.229, 8.094], [2.162, 9.77, 5.407], [4.149, 7.168, 7.594], [7.429, 4.682, 5.611], [3.195, 5.057, 6.377], [1.643, 8.293, 5.79], [4.769, 1.445, 11.802], [4.986, 6.516, 9.96], [9.048, 9.944, 5.608], [7.467, 2.858, 7.524], [7.866, 7.189, 11.693], [5.181, 3.661, 10.122], [6.112, 0.642, 12.312], [4.41, 3.12, 7.521], [1.981, 0.748, 6.022], [4.652, 2.113, 10.336], [0.786, 1.953, 9.955], [5.339, 9.061, 8.891], [1.927, 2.443, 12.508], [7.337, 3.072, 5.916], [9.196, 7.953, 7.462], [1.437, 8.235, 7.387], [10.445, 9.598, 11.128], [7.237, 0.644, 18.546], [0.267, 8.698, 18.931], [1.98, 0.62, 22.101], [0.228, 7.018, 22.525], [6.855, 2.747, 15.039], [1.984, 9.866, 20.517], [8.951, 0.936, 16.706], [5.481, 9.874, 20.513], [8.979, 0.621, 22.099], [5.48, 7.347, 20.714], [9.019, 9.988, 18.347], [5.48, 0.624, 22.097], [1.954, 3.488, 16.973], [5.966, 8.901, 16.666], [5.48, 2.097, 20.707], [7.325, 2.155, 17.226], [7.231, 8.46, 20.997], [7.231, 4.578, 22.47], [5.48, 5.873, 22.102], [0.232, 3.206, 20.999], [3.732, 4.577, 22.474], [0.182, 3.436, 18.822], [7.265, 7.442, 17.067], [0.284, 2.09, 17.066], [5.6, 6.193, 16.658], [5.493, 3.677, 16.965], [1.262, 6.194, 16.656], [2.064, 0.959, 16.92], [0.23, 4.576, 22.47], [8.981, 7.342, 20.704], [0.206, 0.639, 18.529], [7.233, 7.02, 22.524], [7.246, 8.636, 18.854], [7.231, 3.21, 20.996], [1.98, 7.339, 20.711], [9.197, 8.312, 17.01], [3.729, 8.458, 21.001], [8.899, 4.717, 18.487], [7.231, 9.828, 22.472], [0.229, 9.826, 22.468], [7.308, 3.344, 18.87], [1.98, 2.089, 20.709], [3.859, 0.789, 18.618], [3.818, 8.788, 18.851], [3.728, 7.019, 22.529], [5.238, 5.087, 18.389], [8.982, 2.092, 20.709], [7.974, 6.061, 15.607], [3.713, 3.613, 18.85], [1.742, 4.894, 18.351], [3.73, 3.21, 20.999], [3.381, 5.778, 13.605], [5.324, 5.265, 13.885], [2.083, 10.014, 18.408], [1.98, 5.87, 22.102], [5.48, 4.625, 20.515], [3.73, 1.769, 22.525], [3.732, 9.827, 22.474], [3.642, 2.236, 17.261], [7.229, 1.771, 22.522], [8.978, 9.87, 20.514], [3.437, 6.076, 18.008], [5.492, 9.966, 18.344], [8.981, 4.619, 20.513], [0.23, 1.767, 22.528], [7.258, 5.93, 18.487], [6.424, 4.852, 15.387], [3.456, 7.203, 15.004], [8.98, 5.872, 22.096], [8.97, 3.526, 16.826], [0.231, 8.455, 20.996], [1.983, 4.618, 20.518], [2.805, 7.099, 16.607], [2.186, 4.503, 14.325], [5.847, 0.39, 13.861], [3.718, 2.225, 14.984], [4.766, 9.001, 14.834], [5.407, 1.704, 14.969], [5.473, 1.107, 16.646], [3.681, 4.894, 11.734], [2.104, 2.757, 14.289], [-0.09, 6.046, 18.566], [6.949, 4.448, 9.019], [1.845, 8.546, 17.019], [8.982, 1.664, 14.436], [0.025, 4.913, 15.21], [0.286, 7.545, 17.537], [0.558, 2.299, 15.022]]}, "run_times": ["melt and quench of 2 cells with the learned potential PET-MAD, 64 runs (160 atoms): 2,497 to 6,176 s each on 4 vCPUs (AMD EPYC, Intel Xeon).", "r²SCAN relaxation, 125 runs (160 atoms): 102 to 936 s each on 16 vCPUs (AMD EPYC, Intel Xeon).", "HSE06 single point, 4 runs (160 atoms): 386 to 855 s each on 16 vCPUs (AMD EPYC, Intel Xeon)."]}